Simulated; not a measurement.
{"formula": "CaZrO3", "space_group": "Cmcm", "property": "infrared spectrum", "method": {"name": "r²SCAN, from the harmonic vibrations at Γ and the Born charges", "program": "dft", "known_error": "In our tests of r²SCAN on 200 measured infrared and Raman lines of 41 crystals, half of the frequencies were within 1.6% and nine in ten within 7%, soft ones worst, but no intensity was compared with a measurement."}, "notes": ["By symmetry, the optical modes are 7Ag + 7B1g + 4B2g + 6B3g, seen in Raman spectra alone; 9B1u + 10B2u + 8B3u, seen in infrared spectra alone; and 6Au, seen in neither.", "Only a few kinds of bond are examined in naming a mode's motion, so it may also stretch others.", "The lines are at their harmonic, transverse frequencies, and a negative one is imaginary. Stability away from Γ wasn't calculated. Intensities are areas, averaged over directions and for a mole of the formula as it's written. A relative one has the largest as 100, and is null where symmetry forbids the line. Brackets give the direction of the field that is absorbed. Only the main shares of the kinetic energy are given.", "The remaining notes are on the crystal's structure and ground state.", "The gap in r²SCAN is typically 20 to 30% too narrow, by our tests."], "caution": "Some of these results are doubtful; see the notes after them.", "values": {"infrared_active_lines": 27, "strongest_line_cm-1": null, "as_calculated_for_the_unstable_structure": {"strongest_line_cm-1": 236, "its_intensity_km_per_mol": 780, "total_intensity_km_per_mol": 6414, "highest_polar_longitudinal_frequency_cm-1": 752, "lines": [{"frequency_cm-1": -107, "symmetry": "B1g", "relative_intensity": null, "raman_active": true, "kinetic_energy": "O 88%"}, {"frequency_cm-1": 44, "symmetry": "B1u (∥ c)", "relative_intensity": 21, "raman_active": false, "kinetic_energy": "O 61%, Zr 22%, Ca 17%"}, {"frequency_cm-1": 75, "symmetry": "B2u (∥ b)", "relative_intensity": 30, "raman_active": false, "kinetic_energy": "Ca 64%, O 21%"}, {"frequency_cm-1": 81, "symmetry": "B3u (∥ a)", "relative_intensity": 31, "raman_active": false, "kinetic_energy": "Ca 41%, O 34%, Zr 25%"}, {"frequency_cm-1": 112, "symmetry": "Au", "relative_intensity": null, "raman_active": false, "kinetic_energy": "Zr 79%, O 21%"}, {"frequency_cm-1": 128, "symmetry": "Ag", "relative_intensity": null, "raman_active": true, "kinetic_energy": "Ca 91%"}, {"frequency_cm-1": 134, "symmetry": "B1u (∥ c)", "relative_intensity": 9, "raman_active": false, "kinetic_energy": "Ca 70%, O 21%"}, {"frequency_cm-1": 142, "symmetry": "B3u (∥ a)", "relative_intensity": 46, "raman_active": false, "kinetic_energy": "Ca 61%, O 38%"}, {"frequency_cm-1": 146, "symmetry": "B3g", "relative_intensity": null, "raman_active": true, "kinetic_energy": "Ca 73%, O 27%"}, {"frequency_cm-1": 153, "symmetry": "Au", "relative_intensity": null, "raman_active": false, "kinetic_energy": "Zr 91%"}, {"frequency_cm-1": 162, "symmetry": "B1u (∥ c)", "relative_intensity": 23, "raman_active": false, "kinetic_energy": "Zr 47%, Ca 41%"}, {"frequency_cm-1": 162, "symmetry": "B2u (∥ b)", "relative_intensity": 8, "raman_active": false, "kinetic_energy": "O 46%, Ca 28%, Zr 26%"}, {"frequency_cm-1": 170, "symmetry": "B1g", "relative_intensity": null, "raman_active": true, "kinetic_energy": "Ca 95%"}, {"frequency_cm-1": 183, "symmetry": "Ag", "relative_intensity": null, "raman_active": true, "kinetic_energy": "O 69%, Ca 31%"}, {"frequency_cm-1": 184, "symmetry": "B1u (∥ c)", "relative_intensity": 22, "raman_active": false, "kinetic_energy": "O 62%, Zr 20%, Ca 19%"}, {"frequency_cm-1": 187, "symmetry": "B1g", "relative_intensity": null, "raman_active": true, "kinetic_energy": "Ca 85%, O 15%"}, {"frequency_cm-1": 190, "symmetry": "B3u (∥ a)", "relative_intensity": 36, "raman_active": false, "kinetic_energy": "Zr 57%, Ca 25%, O 18%"}, {"frequency_cm-1": 198, "symmetry": "Au", "relative_intensity": null, "raman_active": false, "kinetic_energy": "O 59%, Zr 41%"}, {"frequency_cm-1": 202, "symmetry": "B2u (∥ b)", "relative_intensity": 3, "raman_active": false, "kinetic_energy": "O 58%, Zr 33%"}, {"frequency_cm-1": 213, "symmetry": "B3g", "relative_intensity": null, "raman_active": true, "kinetic_energy": "Ca 51%, O 49%"}, {"frequency_cm-1": 224, "symmetry": "B2u (∥ b)", "relative_intensity": 0, "raman_active": false, "kinetic_energy": "O 58%, Zr 32%"}, {"frequency_cm-1": 232, "symmetry": "B3g", "relative_intensity": null, "raman_active": true, "kinetic_energy": "Ca 56%, O 44%"}, {"frequency_cm-1": 236, "symmetry": "B2u (∥ b)", "relative_intensity": 100, "raman_active": false, "kinetic_energy": "O 52%, Zr 39%"}, {"frequency_cm-1": 236, "symmetry": "Ag", "relative_intensity": null, "raman_active": true, "kinetic_energy": "Ca 57%, O 43%"}, {"frequency_cm-1": 240, "symmetry": "B1u (∥ c)", "relative_intensity": 60, "raman_active": false, "kinetic_energy": "Zr 54%, O 29%, Ca 17%"}, {"frequency_cm-1": 261, "symmetry": "B3u (∥ a)", "relative_intensity": 48, "raman_active": false, "kinetic_energy": "O 78%, Zr 18%"}, {"frequency_cm-1": 271, "symmetry": "B1u (∥ c)", "relative_intensity": 0, "raman_active": false, "kinetic_energy": "Zr 66%, O 25%"}, {"frequency_cm-1": 274, "symmetry": "B2g", "relative_intensity": null, "raman_active": true, "kinetic_energy": "O 100%"}, {"frequency_cm-1": 275, "symmetry": "B3u (∥ a)", "relative_intensity": 14, "raman_active": false, "kinetic_energy": "O 59%, Ca 30%"}, {"frequency_cm-1": 307, "symmetry": "Ag", "relative_intensity": null, "raman_active": true, "kinetic_energy": "O 83%, Ca 17%"}, {"frequency_cm-1": 309, "symmetry": "B2u (∥ b)", "relative_intensity": 35, "raman_active": false, "kinetic_energy": "Ca 46%, O 33%, Zr 22%"}, {"frequency_cm-1": 325, "symmetry": "B1g", "relative_intensity": null, "raman_active": true, "kinetic_energy": "O 94%"}, {"frequency_cm-1": 326, "symmetry": "Au", "relative_intensity": null, "raman_active": false, "kinetic_energy": "Zr 84%, O 16%"}, {"frequency_cm-1": 332, "symmetry": "B3u (∥ a)", "relative_intensity": 31, "raman_active": false, "kinetic_energy": "Zr 81%, O 19%"}, {"frequency_cm-1": 347, "symmetry": "Ag", "relative_intensity": null, "raman_active": true, "kinetic_energy": "O 97%"}, {"frequency_cm-1": 351, "symmetry": "B1u (∥ c)", "relative_intensity": 37, "raman_active": false, "kinetic_energy": "O 68%, Zr 27%"}, {"frequency_cm-1": 351, "symmetry": "B3g", "relative_intensity": null, "raman_active": true, "kinetic_energy": "O 84%, Ca 16%"}, {"frequency_cm-1": 352, "symmetry": "B2u (∥ b)", "relative_intensity": 7, "raman_active": false, "kinetic_energy": "O 80%, Zr 20%"}, {"frequency_cm-1": 384, "symmetry": "B3u (∥ a)", "relative_intensity": 0, "raman_active": false, "kinetic_energy": "Zr 55%, O 29%, Ca 16%"}, {"frequency_cm-1": 396, "symmetry": "B1g", "relative_intensity": null, "raman_active": true, "kinetic_energy": "O 98%"}, {"frequency_cm-1": 405, "symmetry": "B2u (∥ b)", "relative_intensity": 3, "raman_active": false, "kinetic_energy": "O 58%, Zr 34%"}, {"frequency_cm-1": 424, "symmetry": "Ag", "relative_intensity": null, "raman_active": true, "kinetic_energy": "O 99%"}, {"frequency_cm-1": 437, "symmetry": "B3g", "relative_intensity": null, "raman_active": true, "kinetic_energy": "O 99%"}, {"frequency_cm-1": 451, "symmetry": "Au", "relative_intensity": null, "raman_active": false, "kinetic_energy": "O 99%", "motion": "stretches Zr–O"}, {"frequency_cm-1": 471, "symmetry": "Ag", "relative_intensity": null, "raman_active": true, "kinetic_energy": "O 99%"}, {"frequency_cm-1": 478, "symmetry": "B3u (∥ a)", "relative_intensity": 61, "raman_active": false, "kinetic_energy": "O 98%", "motion": "stretches Zr–O"}, {"frequency_cm-1": 481, "symmetry": "B2u (∥ b)", "relative_intensity": 33, "raman_active": false, "kinetic_energy": "O 73%, Zr 25%"}, {"frequency_cm-1": 501, "symmetry": "B1u (∥ c)", "relative_intensity": 21, "raman_active": false, "kinetic_energy": "O 98%", "motion": "stretches Zr–O"}, {"frequency_cm-1": 515, "symmetry": "Au", "relative_intensity": null, "raman_active": false, "kinetic_energy": "O 97%", "motion": "stretches Zr–O"}, {"frequency_cm-1": 530, "symmetry": "B2u (∥ b)", "relative_intensity": 62, "raman_active": false, "kinetic_energy": "O 94%", "motion": "stretches Zr–O"}, {"frequency_cm-1": 535, "symmetry": "B2g", "relative_intensity": null, "raman_active": true, "kinetic_energy": "O 100%", "motion": "stretches Zr–O"}, {"frequency_cm-1": 543, "symmetry": "B1u (∥ c)", "relative_intensity": 79, "raman_active": false, "kinetic_energy": "O 98%", "motion": "stretches Zr–O"}, {"frequency_cm-1": 546, "symmetry": "B1g", "relative_intensity": null, "raman_active": true, "kinetic_energy": "O 100%", "motion": "stretches Zr–O"}, {"frequency_cm-1": 572, "symmetry": "B2g", "relative_intensity": null, "raman_active": true, "kinetic_energy": "O 100%", "motion": "stretches Zr–O"}, {"frequency_cm-1": 753, "symmetry": "B1g", "relative_intensity": null, "raman_active": true, "kinetic_energy": "O 100%", "motion": "stretches Zr–O"}, {"frequency_cm-1": 758, "symmetry": "B3g", "relative_intensity": null, "raman_active": true, "kinetic_energy": "O 98%", "motion": "stretches Zr–O"}, {"frequency_cm-1": 793, "symmetry": "B2g", "relative_intensity": null, "raman_active": true, "kinetic_energy": "O 100%", "motion": "stretches Zr–O"}]}}, "structure": {"cell": {"a": 8.02, "b": 8.078, "c": 8.085}, "sites": [["Ca", "4c", 0, 0.0106, 0.25], ["Ca", "4c", 0, 0.4812, 0.25], ["Zr", "8d", 0.25, 0.25, 0], ["O", "8e", 0.1838, 0, 0], ["O", "8f", 0, 0.3112, 0.5529], ["O", "8g", 0.1878, 0.2582, 0.25]], "relaxed_in": "r²SCAN", "starting_structure": "a guess, made by putting other elements into another crystal's structure, and relaxing or resizing it with learned potentials"}, "ground_state": {"method": "r²SCAN", "program": "dft", "energy_above_hull_meV_per_atom": 35, "magnetic_order": "none"}, "notes_on_the_results": {"notes": ["No line or strength counts as a value, since the structure is unstable.", "The Born charges, as means over directions and each element's atoms, are 2.47 for Ca, 5.74 for Zr and −2.73 for O. A line's dipole needn't follow from the mean Born charges, since their principal values run from −4.51 to −1.70 for O.", "An imaginary frequency means that in r²SCAN the crystal would distort along that vibration. Moving the atoms along the vibration at 107i cm⁻¹ would lower the space group to P2_1/m.", "The remaining notes are on the crystal's structure and ground state.", "The crystal lies 35 meV per atom above another structure of this formula, a measured one (COD 1532747) in space group Pnma."]}, "run_times": {"this_property": ["r²SCAN DFPT Γ-point phonons, permittivity and Born charges with their ground state (20 atoms, 32 k-points, further k-points of its own for the field's response): 47 s on 16 vCPUs (AMD EPYC)."]}}